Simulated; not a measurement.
{"material": "amorphous SiO₂/largely crystalline HfO₂ with an oxide layer of 50% Mg and 50% V, at 3.6×10¹⁴ cations/cm²", "family": "thinner and thicker dipole layers between amorphous silica and largely crystalline hafnia", "design": {"dopant": "V", "codopant": "Mg", "share": 50, "cations": 4}, "added_cations_1e14_per_cm2": {"Mg": 1.81, "V": 1.81}, "method": "Learned potentials made this structure. NEP89 quenched the two films, and PET-MAD relaxed them, and then, with every mass set to 25 u, melted the middle of the stack at 5000 K, held it at 3200 K for 4.5 ps, cooled it to 1400 K in 9 ps and then to 100 K, and relaxed it. r²SCAN at 500 eV (PAW, Γ point, dipole correction) then relaxed it for up to 12 steps, towards 0.12 eV/Å. Atoms tagged 0 stayed where the potentials put them, and those tagged 2 moved as one body. The undoped stacks' and crystalline oxides' values were calculated beforehand in the DFT code, with the same PAW files. A threshold shift is the vacuum step of a blank, which is the same stack with a layer of HfO₂, less this stack's. The blank's layer has as many cations as this one. What HSE06 adds to the blank is taken from a blank with eight. No cell was tested for whether bonds still join the silica to the hafnia.", "check_against_measurements": "At this dose the method failed its check. With La, Al and Y, mean shifts from the blank were 0.165 V off, where predicting no shift gives 0.166, though the three came out in the measured order. From the stack with no layer, which wasn't the check's zero, they were 0.05 V off. The measured values were interpolated or scaled from other doses, and the other elements and quantities are unchecked at this one. Measured with Mg alone, in other stacks: −0.2 V (Ritzenthaler et al., ICICDT 2015) and −0.5 V (Sato et al., VLSI Symposium 2008), both at unknown doses. No measured shift was compared for V.", "limits": "There is no silicon channel, gate metal or fixed charge, and the layer was put at the interface by hand. The potentials have no explicit long-range electrostatics. PET-MAD's energies favour large dipoles more than r²SCAN's do, so it probably exaggerates differences between layers. The slab's free faces can set its gap. The melt's height is fixed by an assumed volume for each oxide, which the added thickness mostly repeats.", "note": "This is one small glass. Its step scatters from glass to glass by 0.6 to 1.2 V, depending on the layer, so only the mean of many is a prediction. A state's shares are as the DFT code divides it among the atoms, and another division would give other shares.", "zero_of_the_shifts": "The blank only adds HfO₂ to HfO₂, which should shift nothing, yet its vacuum step lies 0.21 ± 0.05 V from that of the stack with no layer, for an unknown cause. So the zero of these shifts is unsure by about that much, and those from the blank were mostly more negative than the measured ones. This layer's mean shift is negative from the blank and positive from the stack with no layer, so the calculation doesn't show which way it moves a threshold.", "threshold_shift_of_all_cells_V": {"mean": -0.188, "standard_error": 0.069, "cells": 125, "mean_from_the_stack_with_no_layer": 0.022}, "r2SCAN": {"vacuum_step_hafnia_less_silica_eV": -1.334, "slab_gap_eV": 2.315, "highest_filled_state_shares": {"O": 0.96, "Si": 0.03, "Hf": 0.01, "Mg": 0.01, "V": 0.01}, "lowest_empty_state_shares": {"O": 0.27, "Si": 0.01, "Hf": 0.03, "Mg": 0.0, "V": 0.7}, "threshold_shift_V": -0.021, "largest_force_left_eV_per_angstrom": 0.059, "dopants": {"Mg": {"effective_coordination_number": 4.14, "oxygen_bond_angstrom": 2.018, "share_of_its_oxygens_on_Si": 0.56, "share_of_its_oxygens_on_Hf": 0.67}, "V": {"effective_coordination_number": 4.05, "oxygen_bond_angstrom": 1.748, "share_of_its_oxygens_on_Si": 0.38, "share_of_its_oxygens_on_Hf": 0.5}}, "Si_O_Si_bridges": 41, "oxygens_on_one_Si": 14, "O_O_bonds": 0}, "structure_from_the_learned_potentials": {"cell_angstrom": [10.5, 10.5, 28.0], "elements": "O O O O O O Si Si O Si Si O Si Si O O O Si O O O O O Si O Si O O O O O O Si O O Si Si Si O Si O O O O Si O O O Si O O Si Si Si O Si O O O Si O Si O O O Si O O O Si O O O Hf O Hf O O Hf O O O O O Hf Hf O O O O O O Hf O Hf O O O O Hf O O O O O O Hf Hf Hf Hf O O Hf O O O Hf Hf O O O Hf O O O Hf Hf Hf O Hf O O O Hf Hf O O Hf O O O O O Hf Mg Mg O O O V O O O O V", "tags": "01001011010111000000111110000110010111011001010100001110001000111111111121122112221212221211211211112221111212112222212221212222212112111211211111111111111", "positions_angstrom": [[6.141, 8.973, 7.517], [10.386, 2.477, 11.8], [9.391, 1.949, 9.276], [10.166, 5.298, 6.47], [0.833, 7.815, 10.17], [6.963, 2.756, 8.629], [8.34, 3.201, 9.399], [0.514, 9.286, 14.077], [1.742, 6.793, 5.698], [4.693, 8.738, 10.638], [8.683, 5.002, 7.077], [8.857, 0.176, 11.345], [8.943, 3.076, 12.303], [4.913, 1.028, 14.989], [5.403, 3.307, 6.671], [3.148, 7.397, 7.875], [1.824, 9.548, 8.2], [3.17, 6.574, 6.471], [3.683, 3.306, 8.649], [4.172, 9.455, 9.266], [6.275, 8.632, 11.129], [8.238, 1.89, 13.161], [8.83, 7.633, 11.027], [3.673, 3.213, 10.289], [4.319, 7.14, 10.487], [0.199, 6.823, 6.221], [8.494, 9.266, 6.793], [4.538, 7.1, 5.742], [6.724, 8.22, 5.221], [4.25, 1.782, 10.844], [3.545, 1.478, 15.792], [7.877, 6.436, 6.855], [0.592, 8.653, 8.787], [2.183, 3.368, 10.908], [10.077, 9.801, 9.27], [9.035, 0.404, 9.763], [10.404, 7.46, 11.461], [5.135, 5.575, 15.345], [7.638, 0.006, 9.031], [7.301, 7.367, 11.466], [6.563, 4.811, 15.003], [3.407, 5.007, 6.722], [8.854, 4.558, 8.65], [1.381, 3.656, 13.507], [5.357, 8.448, 6.16], [9.086, 4.334, 13.234], [4.016, 9.436, 6.502], [6.269, 1.801, 15.44], [8.147, 7.855, 6.011], [7.968, 3.675, 6.391], [6.979, 1.038, 6.683], [7.304, 10.127, 7.504], [3.788, 0.836, 12.101], [5.198, 5.783, 10.133], [7.531, 9.895, 13.522], [4.506, 4.257, 7.638], [0.11, 7.644, 7.623], [5.345, 5.358, 8.551], [7.261, 7.092, 13.087], [3.329, 9.028, 7.95], [9.567, 7.525, 5.243], [6.842, 2.643, 7.019], [8.071, 3.418, 10.966], [10.128, 0.114, 13.733], [4.014, 9.724, 11.776], [8.69, 0.354, 12.956], [4.547, 4.481, 10.841], [10.338, 0.022, 19.125], [6.695, 6.092, 10.672], [1.433, 2.686, 12.193], [7.182, 8.251, 15.885], [2.241, 1.267, 12.434], [10.369, 3.624, 22.777], [3.387, 9.705, 17.095], [2.05, 9.222, 14.526], [10.367, 10.314, 21.252], [5.118, 9.196, 20.964], [5.076, 3.319, 17.284], [5.282, 6.628, 18.667], [5.117, 6.474, 20.765], [5.118, 3.944, 20.955], [6.865, 3.625, 22.774], [1.614, 4.925, 17.115], [8.617, 9.199, 20.959], [1.464, 1.311, 18.627], [6.867, 5.063, 21.245], [10.37, 6.43, 22.717], [10.365, 1.181, 22.728], [6.847, 5.332, 19.183], [1.616, 9.194, 20.96], [7.162, 7.79, 18.602], [10.379, 5.346, 19.02], [1.616, 7.722, 22.348], [2.49, 7.769, 17.033], [3.108, 3.346, 16.626], [8.618, 3.949, 20.963], [4.939, 9.85, 15.253], [8.707, 10.138, 17.226], [10.294, 2.61, 18.991], [6.292, 8.555, 14.254], [5.125, 1.223, 20.768], [8.617, 6.477, 20.762], [3.364, 8.87, 22.779], [7.023, 2.564, 18.548], [4.815, 8.461, 17.898], [3.082, 10.431, 18.975], [5.12, 1.863, 18.744], [1.617, 2.475, 22.353], [8.531, 6.315, 18.616], [5.117, 7.723, 22.351], [3.423, 5.749, 19.067], [8.847, 2.422, 16.814], [10.37, 5.061, 21.245], [3.368, 6.428, 22.721], [1.622, 6.472, 20.763], [10.366, 8.872, 22.776], [3.367, 10.308, 21.25], [6.632, 9.377, 17.496], [6.867, 6.431, 22.72], [6.868, 8.872, 22.777], [8.618, 1.229, 20.768], [10.301, 3.82, 17.407], [1.619, 3.942, 20.959], [3.85, 4.606, 15.245], [3.369, 3.622, 22.776], [3.368, 5.06, 21.246], [8.616, 7.727, 22.347], [5.119, 2.477, 22.35], [3.37, 1.18, 22.72], [8.659, 1.291, 18.624], [1.613, 1.222, 20.77], [1.288, 10.232, 17.125], [4.805, 7.013, 14.601], [6.868, 10.315, 21.252], [7.004, 3.337, 16.53], [7.032, 0.037, 19.166], [10.164, 5.818, 14.861], [8.618, 2.476, 22.354], [5.162, 0.374, 17.49], [1.243, 2.434, 16.877], [6.872, 1.182, 22.728], [0.211, 8.355, 12.779], [3.162, 2.556, 18.635], [1.687, 6.446, 18.372], [8.206, 5.672, 14.24], [2.827, 7.463, 14.964], [10.229, 7.794, 18.06], [8.536, 4.97, 17.104], [10.268, 8.772, 15.54], [10.266, 9.303, 17.171], [4.712, 1.17, 13.385], [5.372, 5.926, 16.901], [1.982, 6.215, 13.813], [0.179, 5.939, 11.926], [0.622, 5.326, 13.556]]}, "structure_after_r2SCAN": {"cell_angstrom": [10.5, 10.5, 28.0], "elements": "O O O O O O Si Si O Si Si O Si Si O O O Si O O O O O Si O Si O O O O O O Si O O Si Si Si O Si O O O O Si O O O Si O O Si Si Si O Si O O O Si O Si O O O Si O O O Si O O O Hf O Hf O O Hf O O O O O Hf Hf O O O O O O Hf O Hf O O O O Hf O O O O O O Hf Hf Hf Hf O O Hf O O O Hf Hf O O O Hf O O O Hf Hf Hf O Hf O O O Hf Hf O O Hf O O O O O Hf Mg Mg O O O V O O O O V", "tags": "01001011010111000000111110000110010111011001010100001110001000111111111121122112221212221211211211112221111212112222212221212222212112111211211111111111111", "positions_angstrom": [[6.141, 8.973, 7.517], [10.344, 2.664, 11.754], [9.391, 1.949, 9.276], [10.166, 5.298, 6.47], [0.859, 7.813, 10.157], [6.963, 2.756, 8.629], [8.339, 3.203, 9.387], [0.496, 9.477, 13.985], [1.742, 6.793, 5.698], [4.654, 8.724, 10.643], [8.683, 5.002, 7.077], [8.864, 0.263, 11.327], [8.889, 3.232, 12.273], [4.815, 1.164, 14.803], [5.403, 3.307, 6.671], [3.148, 7.397, 7.875], [1.824, 9.548, 8.2], [3.17, 6.574, 6.471], [3.683, 3.306, 8.649], [4.172, 9.455, 9.266], [6.22, 8.638, 11.22], [8.224, 2.036, 13.132], [8.834, 7.726, 10.947], [3.673, 3.232, 10.27], [4.313, 7.125, 10.474], [0.199, 6.823, 6.221], [8.494, 9.266, 6.793], [4.538, 7.1, 5.742], [6.724, 8.22, 5.221], [4.159, 1.742, 10.714], [3.366, 1.587, 15.48], [7.877, 6.436, 6.855], [0.592, 8.653, 8.787], [2.194, 3.458, 10.894], [10.077, 9.801, 9.27], [9.037, 0.411, 9.749], [10.393, 7.548, 11.441], [4.92, 5.741, 14.909], [7.638, 0.006, 9.031], [7.333, 7.394, 11.438], [6.357, 4.998, 14.687], [3.407, 5.007, 6.722], [8.854, 4.558, 8.65], [1.4, 3.72, 13.456], [5.357, 8.448, 6.16], [9.004, 4.52, 13.177], [4.016, 9.436, 6.502], [6.132, 1.992, 15.214], [8.147, 7.855, 6.011], [7.968, 3.675, 6.391], [6.979, 1.038, 6.683], [7.304, 10.127, 7.504], [3.692, 0.838, 11.987], [5.213, 5.778, 10.132], [7.545, 10.036, 13.47], [4.506, 4.257, 7.638], [0.11, 7.644, 7.623], [5.345, 5.358, 8.551], [7.376, 7.166, 13.051], [3.329, 9.028, 7.95], [9.567, 7.525, 5.243], [6.842, 2.643, 7.019], [8.017, 3.484, 10.928], [10.151, 0.323, 13.646], [3.918, 9.712, 11.745], [8.688, 0.509, 12.921], [4.595, 4.459, 10.843], [10.075, 0.287, 18.712], [6.709, 6.132, 10.644], [1.401, 2.746, 12.121], [7.032, 8.296, 15.658], [2.148, 1.296, 12.326], [10.127, 3.92, 22.37], [3.123, 9.978, 16.744], [2.045, 9.464, 14.442], [10.125, 10.611, 20.845], [4.876, 9.493, 20.558], [4.818, 3.593, 16.905], [5.025, 6.888, 18.252], [4.875, 6.771, 20.358], [4.876, 4.241, 20.548], [6.624, 3.922, 22.368], [1.557, 5.129, 16.849], [8.375, 9.496, 20.552], [1.208, 1.642, 18.212], [6.625, 5.36, 20.838], [10.128, 6.727, 22.31], [10.123, 1.478, 22.322], [6.598, 5.605, 18.757], [1.375, 9.491, 20.553], [6.881, 8.076, 18.28], [10.117, 5.621, 18.564], [1.375, 8.019, 21.942], [2.261, 8.01, 16.776], [2.879, 3.564, 16.174], [8.376, 4.246, 20.556], [4.96, 9.994, 15.066], [8.483, 10.424, 16.806], [10.078, 2.898, 18.547], [6.245, 8.666, 13.992], [4.883, 1.52, 20.361], [8.376, 6.773, 20.356], [3.122, 9.167, 22.372], [6.772, 2.848, 18.213], [4.574, 8.736, 17.54], [2.829, 10.719, 18.609], [4.847, 2.161, 18.373], [1.376, 2.772, 21.947], [8.265, 6.631, 18.211], [4.875, 8.02, 21.945], [3.208, 6.002, 18.744], [8.618, 2.748, 16.444], [10.128, 5.358, 20.839], [3.126, 6.724, 22.314], [1.38, 6.768, 20.356], [10.124, 9.168, 22.369], [3.125, 10.605, 20.844], [6.374, 9.638, 17.118], [6.625, 6.728, 22.313], [6.626, 9.169, 22.371], [8.377, 1.526, 20.361], [10.105, 4.174, 16.89], [1.377, 4.239, 20.552], [3.698, 4.709, 14.735], [3.127, 3.918, 22.369], [3.126, 5.357, 20.839], [8.375, 8.023, 21.94], [4.877, 2.774, 21.943], [3.128, 1.476, 22.313], [8.426, 1.611, 18.22], [1.372, 1.519, 20.364], [1.042, 10.532, 16.779], [4.664, 7.173, 14.12], [6.626, 10.611, 20.846], [6.764, 3.606, 16.23], [6.83, 0.302, 18.759], [10.169, 5.483, 15.049], [8.376, 2.773, 21.947], [4.914, 0.652, 17.176], [0.992, 2.709, 16.409], [6.63, 1.478, 22.321], [0.236, 8.524, 12.687], [2.897, 2.83, 18.212], [1.477, 6.679, 18.051], [8.159, 5.802, 14.39], [2.785, 7.668, 14.773], [9.961, 8.116, 17.831], [8.22, 5.329, 16.642], [10.166, 8.895, 15.326], [10.025, 9.594, 16.929], [4.658, 1.256, 13.194], [4.945, 6.203, 16.46], [1.757, 6.342, 13.875], [0.104, 6.038, 11.975], [0.54, 5.302, 13.558]]}, "run_times": ["melt and quench of 2 cells with the learned potential PET-MAD, 64 runs (155 atoms): 1,816 to 5,618 s each on 4 vCPUs (AMD EPYC, Intel Xeon).", "r²SCAN relaxation, 128 runs (155 atoms): 90 to 798 s each on 16 vCPUs (AMD EPYC, Intel Xeon).", "HSE06 single point, 4 runs (155 atoms): 434 to 780 s each on 16 vCPUs (AMD EPYC)."]}